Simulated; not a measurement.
{"step": "SiH2CH3* → CH3* + SiH2*", "face": "Ru(0001)", "about": "Part of a network of reactions for the thermal atomic layer deposition of Ru on itself. The slab was cut from the crystal at rev-vdW-DF2's lattice (a = 2.711, c = 4.276 Å), and is 6.4 Å thick, with its lowest 50% of atoms held. In rev-vdW-DF2's tests of this slab with Cl, CO and an adatom, a finer k-mesh than the energies' moved an energy of adsorption by up to 0.01 eV (0.5%), a wider cell (where the site was the same) by 0.01 eV (0.6%), and more held layers by 0.07 eV (3.3%), where the percentages are of those energies' mean size.", "method": "Plane-wave PAW DFT in our DFT code. rev-vdW-DF2 made the structures and vibrations, from starts that learned potentials proposed, and r²SCAN+rVV10, optB88-vdW and RPBE are single points on those structures. optB88-vdW is close kin to rev-vdW-DF2, so their agreement shows little, and RPBE has no dispersion, so it binds large fragments too weakly. A star marks what is adsorbed. Each fragment is alone in its cell on a clean face, where a film that grows is crowded and rough. Energies are electronic, with no zero-point energy unless they say so. The slab is Ru64, with its lowest 32 atoms held, in a cell of 1.02 nm² by 22.5 Å, with a dipole correction. Its k-mesh is 2×2 shifted for structures and 3×3 shifted for energies, which are extrapolated from a Gaussian smearing of 0.2 eV. Each energy had a search for lower electronic states. rev-vdW-DF2's also tested for a magnet, and the other methods have spin only where it found one. Wavenumbers are with the slab held still, so by the reduced mass the stretch of a bond to one of its atoms is too low, by up to about half where that atom is much the lighter. Reactants and products are each at their lowest found, and apart, from runs that aren't among those timed here. Atoms count as bonded within 1.22 times the sum of their covalent radii plus 0.1 Å, and hollows of different stacking aren't told apart.", "search": "The learned potential PET-MAD began 18 scans and 40 guesses with the bonds half made, and refined the lowest, which it also tried at 24 other places. Another learned potential climbed from 32 copies of the lowest tops. A second search began from a low pose of SiH2CH3* that DFT had relaxed, and DFT also tried pulling that apart. DFT tried 1 of the lowest paths, and a lower one may exist. Moves between sites and conformers are taken to be faster than the step. One calculator jumped between all these structures, which is the likely cause of any warning on its trajectory's energy.", "known_errors": ["Against 15 barriers of small molecules on Ru, Rh, Ir and NiAl, derived from measurements (three are those of functionals that match molecular beams, one of them RPBE), the mean absolute error was 0.41 eV (46% of the mean size) in rev-vdW-DF2, 0.50 (55%) in r²SCAN+rVV10, 0.35 (39%) in optB88-vdW and 0.16 (18%) in RPBE. On average rev-vdW-DF2 put the 7 from the gas 0.56 eV (77%) too low, the 5 splittings on the surface 0.29 eV (31%) too low and the 3 recombinations 0.28 eV (22%) too high. In rev-vdW-DF2, 29 differences between them of over 0.2 eV (0.87 on average) were 58% off, and 86% had the right sign. So rev-vdW-DF2 missed our pass mark (0.2 eV and 25%, with differences under 50% off and 85% right in sign). RPBE met it. Trends between faces are barely tested. No measured case had a halogen, a precursor or a large ligand, or was on Mo or a silicide.", "A random 162 steps were searched again on PET-MAD alone, about three times as hard and from another seed. In rev-vdW-DF2 its top was over 0.1 eV lower (about 14% of a typical barrier) in 24, and that much higher in 11. Only 10 of the lower ones were converged saddles that lead to the products, and those were at most 0.5 eV lower.", "As a test of the program alone, VASP made r²SCAN+rVV10 single points on the same structures for 1099 steps of smaller fragments without spin. Its barriers differed from our DFT code's by a mean 0.004 eV (0.6% of their mean size), and by at most 0.03."], "outcome": "The top is a saddle that was converged on DFT's forces, with a negative curvature along its mode. DFT relaxations from its two sides gave the structures before and after it. Those could stop at 0.05 eV/Å, so either may be a shelf and no true minimum.", "top_above_the_reactants_eV": {"rev-vdW-DF2": 1.07, "r²SCAN+rVV10": 1.12, "optB88-vdW": 1.06, "RPBE": 1.26, "range": "0.20 eV, 18% of their mean size (0.06 eV without RPBE)"}, "reaction_energy_eV": {"rev-vdW-DF2": 0.38, "r²SCAN+rVV10": 0.4, "optB88-vdW": 0.44, "RPBE": 0.7, "range": "0.32 eV, 67% of their mean size (0.06 eV without RPBE)", "signs": "agree"}, "rates": {"about": "By transition-state theory, at kT/h over the highest in free energy of the top and the two sides, with no tunnelling, diffusion or count of equivalent paths. Where two fragments meet, a constant is per site, and is to be multiplied by both coverages. The adsorbate's atoms vibrate harmonically on a rigid slab, with imaginary modes and those under 50 cm⁻¹ raised to that, which understates the entropy of what is loosely bound.", "°C": [200, 300, 400], "forward": {"rev-vdW-DF2_zero_point_change_to_the_top_eV": 0.0, "rev-vdW-DF2_prefactor_over_the_top_at_300_°C_per_s": "1.3e+12", "log10_rate_constant_per_s": {"rev-vdW-DF2": [0.7, 2.7, 4.1], "r²SCAN+rVV10": [0.1, 2.2, 3.7], "optB88-vdW": [0.9, 2.8, 4.2], "RPBE": [-1.3, 1.0, 2.7], "range": [2.2, 1.8, 1.5], "range_without_RPBE": [0.8, 0.6, 0.5]}}, "backward": {"rev-vdW-DF2_zero_point_change_to_the_top_eV": 0.05, "rev-vdW-DF2_prefactor_over_the_top_at_300_°C_per_s": "9.2e+12", "log10_rate_constant_per_s": {"rev-vdW-DF2": [5.0, 6.4, 7.4], "r²SCAN+rVV10": [4.7, 6.1, 7.1], "optB88-vdW": [5.8, 7.1, 8.0], "RPBE": [6.4, 7.6, 8.4], "range": [1.7, 1.5, 1.3], "range_without_RPBE": [1.1, 1.0, 0.9]}}}, "in_rev-vdW-DF2": {"apart": {"SiH2CH3*": "Si to 3 Ru; H to 1 Ru (×2)", "CH3*": "C to 3 Ru", "SiH2*": "Si to 3 Ru; H to 1 Ru"}, "along_the_path": {"before": {"eV_against_the_top_on_the_structures_mesh": -0.27, "parting_C1–Si5_Å": 1.92, "bonded": "Si to 3 Ru; H to 1 Ru"}, "top": {"eV_against_the_top_on_the_structures_mesh": 0.0, "parting_C1–Si5_Å": 2.28, "bonded": "C to 1 Ru; Si to 3 Ru; H to 1 Ru"}, "after": {"eV_against_the_top_on_the_structures_mesh": -0.39, "parting_C1–Si5_Å": 3.02, "bonded": "C to 2 Ru; H to 1 Ru (×2); Si to 3 Ru"}}, "at_the_top": {"bonds_to_the_slab_Å": {"C1–Ru(s)": [2.28], "Si5–Ru(s)": [2.35, 2.37, 2.4], "H7–Ru(s)": [1.69]}, "own_bonds_Å": {"C1–H2": 1.11, "C1–H3": 1.1, "C1–H4": 1.1, "C1–Si5": 2.28, "Si5–H6": 1.49, "Si5–H7": 1.86}, "bader_charge_e": 0.22, "bader_charges_e": {"C1": -0.4, "H2": 0.02, "H3": 0.02, "H4": 0.03, "Si5": 1.46, "H6": -0.61, "H7": -0.3}, "work_function_eV": {"clean": 5.3, "with_it": 4.83}, "d_band_centre_of_the_bonded_atoms_when_clean_eV": -1.46, "largest_move_of_a_slab_atom_Å": 0.14, "wavenumbers_cm-1": "195i 99 191 205 228 347 366 390 491 565 700 721 744 1176 1359 1374 1721 2132 2787 2938 3008", "structure_Å": "C1 0.00 0.00 2.35; H2 -0.21 1.07 2.12; H3 -0.87 -0.34 2.92; H4 0.90 0.00 2.98; Si5 0.31 -2.19 1.78; H6 0.42 -2.45 3.24; H7 -1.42 -2.88 1.75; Ru(s) 0.25 -0.45 0.12; Ru(s) 1.69 -2.91 0.03; Ru(s) -1.18 -2.90 0.08"}}, "doubts": ["Some of these results are doubtful; see the notes after them."], "notes_on_the_results": {"doubts": ["SiH2CH3* is 0.12 eV higher in rev-vdW-DF2 in the lowest pose found with no bond past the usual limit."]}, "run_times": ["a search for a fragment's poses with the learned potential PET-MAD (71 atoms): 251 s on 16 vCPUs (Intel Xeon).", "a search for a step's saddles with the learned potential PET-MAD, 2 runs (71 atoms): 1,094 to 1,293 s each on 16 vCPUs (AMD EPYC, Intel Xeon).", "rev-vdW-DF2 search for a saddle and its ends in our DFT code, with the learned potential PET-MAD choosing the steps, 3 runs (71 atoms): 354 to 733 s each on 16 vCPUs (AMD EPYC, Intel Xeon).", "rev-vdW-DF2 relaxation of a slab in our DFT code (64 atoms): 29 s on 16 vCPUs (AMD EPYC).", "rev-vdW-DF2 single point on a slab in our DFT code, with a search for lower electronic states, 3 runs (64 to 71 atoms): 16 to 310 s each on 16 vCPUs (AMD EPYC).", "r²SCAN+rVV10 single point on a slab in our DFT code, with a search for lower electronic states, 2 runs (64 to 71 atoms): 130 to 137 s each on 16 vCPUs (AMD EPYC).", "optB88-vdW single point on a slab in our DFT code, with a search for lower electronic states, 2 runs (64 to 71 atoms): 32 to 87 s each on 16 vCPUs (AMD EPYC, Intel Xeon).", "RPBE single point on a slab in our DFT code, with a search for lower electronic states, 2 runs (64 to 71 atoms): 24 to 89 s each on 16 vCPUs (AMD EPYC, Intel Xeon).", "searches for saddles and their ends with a learned potential, and not DFT (71 atoms): 12 s on one shared H100.", "rev-vdW-DF2 force constants of an adsorbate by finite differences in our DFT code, 2 runs (71 atoms): 323 to 520 s each on 16 vCPUs (AMD EPYC, Intel Xeon)."]}